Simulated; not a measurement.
{"material": "amorphous SiO₂/largely crystalline HfO₂ with an oxide layer of 50% Al and 50% W", "family": "dipole layers between amorphous silica and largely crystalline hafnia", "design": {"dopant": "Al", "codopant": "W", "share": 50}, "added_cations_1e14_per_cm2": {"Al": 3.63, "W": 3.63}, "method": "Learned potentials made this structure. NEP89 quenched the two films, and PET-MAD relaxed them, and then, with every mass set to 25 u, melted the middle of the stack at 5000 K, held it at 3200 K for 4.5 ps, cooled it to 1400 K in 9 ps and then to 100 K, and relaxed it. r²SCAN at 500 eV (PAW, Γ point, dipole correction) then relaxed it for up to 12 steps, towards 0.12 eV/Å. Atoms tagged 0 stayed where the potentials put them, and those tagged 2 moved as one body. The undoped stacks' and crystalline oxides' values were calculated beforehand in the DFT code, with the same PAW files. A threshold shift is the vacuum step of a blank, which is the same stack with a layer of HfO₂, less this stack's.", "check_against_measurements": "This method missed its check: for six elements, differences between mean shifts were 0.32 V off, where 0.25 was allowed and predicting no change gives 0.44. That supports a large change's direction, and not its size. The other quantities are unchecked. Measured with Al alone, in other stacks: +40 mV for each 10¹⁴/cm² (Suarez-Segovia et al., IEEE Electron Device Letters), and +0.12 V for 0.56 nm of its oxide (Zheng et al., IEEE Transactions on Electron Devices, 2022). No measured shift was compared for W.", "limits": "There is no silicon channel, gate metal or fixed charge, and the layer was put at the interface by hand. The potentials have no explicit long-range electrostatics. PET-MAD's energies favour large dipoles more than r²SCAN's do, so it probably exaggerates differences between layers. The slab's free faces can set its gap. The melt's height is fixed by an assumed volume for each oxide, which the added thickness mostly repeats.", "note": "This is one small glass. Its step scatters from glass to glass by 0.6 to 1.2 V, depending on the layer, so only the mean of many is a prediction. A state's shares are as the DFT code divides it among the atoms, and another division would give other shares.", "zero_of_the_shifts": "The blank only adds HfO₂ to HfO₂, which should shift nothing, yet its vacuum step lies 0.26 ± 0.05 V from that of the stack with no layer, for an unknown cause. So the zero of these shifts is unsure by about that much, and those from the blank were mostly more negative than the measured ones.", "threshold_shift_of_all_cells_V": {"mean": 0.095, "standard_error": 0.073, "cells": 124, "mean_from_the_stack_with_no_layer": 0.362}, "r2SCAN": {"vacuum_step_hafnia_less_silica_eV": -2.044, "slab_gap_eV": 3.347, "highest_filled_state_shares": {"Si": 0.03, "O": 0.95, "Hf": 0.01, "W": 0.01, "Al": 0.01}, "lowest_empty_state_shares": {"Si": 0.0, "O": 0.38, "Hf": 0.06, "W": 0.56, "Al": 0.0}, "threshold_shift_V": 0.178, "largest_force_left_eV_per_angstrom": 0.092, "dopants": {"Al": {"effective_coordination_number": 4.31, "oxygen_bond_angstrom": 1.816, "share_of_its_oxygens_on_Si": 0.18, "share_of_its_oxygens_on_Hf": 0.53}, "W": {"effective_coordination_number": 4.51, "oxygen_bond_angstrom": 1.838, "share_of_its_oxygens_on_Si": 0.22, "share_of_its_oxygens_on_Hf": 0.44}}, "Si_O_Si_bridges": 44, "oxygens_on_one_Si": 8, "O_O_bonds": 0}, "structure_from_the_learned_potentials": {"cell_angstrom": [10.5, 10.5, 30.0], "elements": "Si O O O O Si O Si O O O O O O O O Si O O O O Si Si O Si Si Si Si O O O O O O O O O Si O O O Si Si O O O Si O Si Si Si Si O O Si O O O O O O O Si Si O O Si Si O Si O O O O O O O Hf O O O O O O Hf Hf Hf Hf Hf Hf Hf O O Hf Hf Hf Hf Hf Hf Hf Hf Hf Hf O O O O O Hf O O O Hf O O Hf O O O O O O O O O O O O O Hf O O Hf O O O O O Hf O O O O O W O Al O O Al O W O O O O O W O O Al Al O O O O O O W O", "tags": "00000110011001011111111110001000100000011011111001110100100101001111111022111212111212111222212111111221221221112122111222122212221122221112211211111111111111111111111111", "positions_angstrom": [[9.438, 1.567, 7.522], [3.667, 6.087, 7.681], [10.252, 8.343, 5.901], [7.912, 2.169, 7.674], [0.241, 3.894, 8.803], [0.846, 6.908, 11.616], [4.906, 1.584, 14.377], [0.986, 3.529, 7.429], [6.335, 0.138, 7.436], [6.141, 6.202, 12.306], [5.102, 1.754, 11.787], [3.45, 8.221, 9.204], [4.907, 9.695, 5.544], [1.331, 2.005, 10.984], [9.073, 8.654, 8.4], [0.722, 3.654, 12.941], [10.396, 4.827, 13.698], [5.053, 1.181, 17.049], [1.055, 5.681, 10.559], [8.935, 5.4, 16.951], [2.315, 7.571, 11.804], [6.086, 7.21, 11.019], [8.783, 0.519, 12.054], [0.288, 6.258, 13.0], [10.272, 5.017, 9.822], [6.342, 1.71, 7.791], [2.511, 9.424, 8.614], [1.383, 8.343, 6.104], [2.313, 10.338, 15.525], [2.467, 2.821, 7.552], [5.47, 8.047, 7.484], [5.261, 2.635, 6.975], [10.029, 0.039, 11.128], [9.355, 0.16, 6.741], [1.267, 4.969, 6.755], [10.402, 2.577, 6.666], [9.43, 6.233, 9.141], [3.481, 10.419, 5.956], [10.253, 1.352, 8.916], [1.76, 10.266, 9.742], [5.403, 6.55, 9.681], [2.72, 5.62, 6.434], [4.62, 2.524, 13.111], [9.34, 4.241, 10.852], [5.968, 1.916, 9.355], [4.987, 8.334, 11.549], [1.598, 2.387, 12.542], [7.583, 8.795, 6.156], [6.082, 9.27, 6.621], [6.432, 1.871, 10.891], [3.656, 8.17, 12.491], [9.045, 7.685, 9.749], [2.229, 6.995, 5.671], [3.221, 9.582, 13.154], [9.071, 9.065, 6.812], [2.196, 9.582, 5.386], [1.374, 1.035, 13.407], [1.453, 8.596, 7.71], [3.56, 4.339, 5.768], [7.572, 7.724, 10.516], [3.37, 10.364, 7.596], [10.213, 7.884, 10.906], [4.518, 7.212, 8.493], [3.714, 2.834, 6.455], [8.594, 10.073, 13.324], [8.81, 4.483, 13.352], [1.899, 10.104, 13.961], [8.581, 3.519, 12.062], [3.094, 2.899, 12.855], [0.588, 0.804, 10.183], [7.111, 3.251, 11.43], [3.457, 1.497, 5.525], [0.285, 9.863, 22.588], [3.789, 2.09, 22.796], [0.189, 3.771, 18.886], [2.569, 0.763, 17.838], [7.469, 3.734, 18.867], [7.288, 0.617, 24.176], [10.345, 6.646, 19.762], [7.284, 9.863, 22.589], [9.406, 2.652, 16.989], [5.466, 3.478, 21.01], [1.965, 3.426, 20.85], [5.536, 7.024, 24.607], [7.077, 4.701, 20.494], [3.787, 0.616, 24.175], [0.395, 4.892, 20.567], [8.959, 2.501, 19.104], [3.074, 4.982, 17.17], [2.036, 8.454, 23.072], [9.037, 3.208, 23.092], [9.035, 4.582, 24.561], [2.038, 1.767, 24.612], [0.899, 10.216, 17.256], [5.536, 8.454, 23.072], [0.41, 10.282, 20.509], [1.931, 2.41, 18.898], [3.819, 9.902, 16.917], [5.647, 7.471, 19.248], [3.805, 4.707, 20.484], [3.863, 9.991, 20.527], [7.286, 5.874, 24.186], [3.786, 5.874, 24.186], [5.208, 8.46, 20.998], [9.036, 7.023, 24.607], [5.535, 9.828, 24.539], [7.537, 0.159, 16.612], [2.034, 4.582, 24.561], [5.537, 3.206, 23.093], [2.152, 5.955, 20.509], [3.771, 6.455, 18.519], [2.227, 0.813, 20.425], [0.286, 5.873, 24.185], [7.197, 9.018, 19.352], [3.784, 4.614, 22.607], [0.287, 0.617, 24.175], [9.095, 8.892, 20.916], [5.368, 5.901, 20.466], [4.219, 5.273, 15.501], [0.285, 4.615, 22.606], [5.536, 4.582, 24.56], [7.287, 4.616, 22.606], [2.124, 8.741, 20.794], [0.286, 2.092, 22.796], [9.039, 9.826, 24.54], [2.035, 7.023, 24.605], [4.452, 9.208, 18.714], [3.786, 7.338, 22.79], [0.285, 7.337, 22.788], [9.036, 8.453, 23.072], [7.592, 6.569, 19.824], [0.364, 9.073, 18.897], [2.038, 3.206, 23.092], [9.037, 1.766, 24.614], [7.286, 7.337, 22.789], [7.288, 2.092, 22.798], [5.735, 0.497, 20.758], [3.585, 3.706, 18.726], [1.729, 7.357, 18.981], [5.539, 1.766, 24.614], [2.037, 9.829, 24.54], [9.054, 3.749, 20.917], [2.231, 8.624, 17.358], [3.782, 9.862, 22.587], [5.337, 5.712, 14.04], [5.351, 3.967, 13.448], [8.908, 7.716, 19.561], [9.143, 2.05, 12.47], [4.139, 7.118, 13.678], [9.61, 9.29, 14.474], [1.357, 5.905, 17.571], [6.087, 0.765, 15.66], [0.221, 4.765, 15.237], [8.938, 7.926, 17.767], [9.979, 0.044, 15.8], [0.204, 1.097, 18.751], [8.786, 7.866, 15.153], [7.428, 10.453, 20.412], [9.109, 0.931, 20.796], [5.282, 9.618, 15.49], [0.042, 4.219, 16.896], [8.748, 1.362, 15.999], [7.424, 0.611, 11.15], [0.721, 9.018, 13.906], [7.512, 1.045, 18.991], [6.761, 6.091, 14.972], [6.466, 7.11, 17.333], [1.751, 3.4, 17.014], [8.11, 6.914, 16.556], [7.444, 1.895, 14.923]]}, "structure_after_r2SCAN": {"cell_angstrom": [10.5, 10.5, 30.0], "elements": "Si O O O O Si O Si O O O O O O O O Si O O O O Si Si O Si Si Si Si O O O O O O O O O Si O O O Si Si O O O Si O Si Si Si Si O O Si O O O O O O O Si Si O O Si Si O Si O O O O O O O Hf O O O O O O Hf Hf Hf Hf Hf Hf Hf O O Hf Hf Hf Hf Hf Hf Hf Hf Hf Hf O O O O O Hf O O O Hf O O Hf O O O O O O O O O O O O O Hf O O Hf O O O O O Hf O O O O O W O Al O O Al O W O O O O O W O O Al Al O O O O O O W O", "tags": "00000110011001011111111110001000100000011011111001110100100101001111111022111212111212111222212111111221221221112122111222122212221122221112211211111111111111111111111111", "positions_angstrom": [[9.438, 1.567, 7.522], [3.667, 6.087, 7.681], [10.252, 8.343, 5.901], [7.912, 2.169, 7.674], [0.241, 3.894, 8.803], [0.876, 6.976, 11.546], [4.842, 1.73, 14.347], [0.986, 3.529, 7.429], [6.335, 0.138, 7.436], [6.156, 6.3, 12.289], [5.138, 1.825, 11.784], [3.45, 8.221, 9.204], [4.907, 9.695, 5.544], [1.323, 2.078, 10.931], [9.073, 8.654, 8.4], [0.726, 3.748, 12.918], [10.399, 4.941, 13.641], [5.081, 1.384, 16.993], [1.094, 5.734, 10.506], [8.9, 5.548, 16.893], [2.335, 7.65, 11.747], [6.094, 7.285, 10.987], [8.786, 0.611, 12.031], [0.3, 6.353, 12.929], [10.305, 5.04, 9.806], [6.342, 1.71, 7.791], [2.511, 9.424, 8.614], [1.383, 8.343, 6.104], [2.305, 10.486, 15.454], [2.467, 2.821, 7.552], [5.47, 8.047, 7.484], [5.261, 2.635, 6.975], [10.054, 0.1, 11.161], [9.355, 0.16, 6.741], [1.267, 4.969, 6.755], [10.402, 2.577, 6.666], [9.43, 6.233, 9.141], [3.481, 10.419, 5.956], [10.253, 1.352, 8.916], [1.768, 10.282, 9.745], [5.406, 6.569, 9.686], [2.72, 5.62, 6.434], [4.61, 2.645, 13.055], [9.389, 4.283, 10.857], [5.948, 1.949, 9.34], [5.004, 8.425, 11.499], [1.6, 2.494, 12.477], [7.583, 8.795, 6.156], [6.082, 9.27, 6.621], [6.445, 1.95, 10.861], [3.666, 8.271, 12.432], [9.053, 7.694, 9.728], [2.229, 6.995, 5.671], [3.21, 9.682, 13.084], [9.071, 9.065, 6.812], [2.196, 9.582, 5.386], [1.387, 1.15, 13.348], [1.453, 8.596, 7.71], [3.56, 4.339, 5.768], [7.585, 7.77, 10.496], [3.37, 10.364, 7.596], [10.238, 7.94, 10.847], [4.518, 7.212, 8.493], [3.714, 2.834, 6.455], [8.539, 10.189, 13.308], [8.812, 4.583, 13.322], [1.893, 10.216, 13.895], [8.584, 3.598, 12.049], [3.099, 3.025, 12.733], [0.603, 0.834, 10.178], [7.126, 3.336, 11.384], [3.457, 1.497, 5.525], [0.26, 10.134, 22.517], [3.764, 2.361, 22.725], [0.156, 4.0, 18.817], [2.554, 1.005, 17.735], [7.41, 3.901, 18.809], [7.263, 0.888, 24.106], [10.306, 6.888, 19.724], [7.258, 10.134, 22.518], [9.398, 2.826, 16.931], [5.431, 3.722, 20.95], [1.935, 3.667, 20.786], [5.51, 7.295, 24.536], [7.049, 4.921, 20.414], [3.762, 0.887, 24.104], [0.366, 5.131, 20.49], [8.936, 2.723, 19.033], [3.03, 5.205, 17.088], [2.011, 8.726, 23.001], [9.011, 3.479, 23.021], [9.009, 4.853, 24.49], [2.012, 2.038, 24.541], [0.881, 10.441, 17.188], [5.511, 8.725, 23.001], [0.411, 10.517, 20.43], [1.916, 2.645, 18.811], [3.799, 10.126, 16.84], [5.608, 7.697, 19.157], [3.772, 4.934, 20.411], [3.857, 10.228, 20.451], [7.26, 6.145, 24.116], [3.76, 6.145, 24.115], [5.183, 8.69, 20.928], [9.01, 7.294, 24.536], [5.509, 10.099, 24.468], [7.55, 0.305, 16.495], [2.009, 4.853, 24.49], [5.512, 3.477, 23.022], [2.128, 6.191, 20.43], [3.722, 6.706, 18.409], [2.239, 1.05, 20.333], [0.26, 6.144, 24.114], [7.193, 9.199, 19.285], [3.759, 4.885, 22.536], [0.262, 0.888, 24.104], [9.069, 9.148, 20.832], [5.334, 6.118, 20.346], [4.196, 5.412, 15.437], [0.26, 4.886, 22.534], [5.51, 4.853, 24.49], [7.261, 4.887, 22.535], [2.094, 9.001, 20.741], [0.261, 2.363, 22.726], [9.014, 10.098, 24.469], [2.01, 7.294, 24.534], [4.422, 9.433, 18.647], [3.761, 7.609, 22.719], [0.26, 7.608, 22.718], [9.011, 8.724, 23.001], [7.576, 6.77, 19.766], [0.335, 9.306, 18.83], [2.013, 3.477, 23.021], [9.012, 2.037, 24.543], [7.26, 7.608, 22.718], [7.263, 2.363, 22.727], [5.753, 0.734, 20.646], [3.552, 3.946, 18.654], [1.687, 7.573, 18.89], [5.514, 2.038, 24.543], [2.012, 10.1, 24.469], [9.027, 3.992, 20.847], [2.204, 8.859, 17.314], [3.756, 10.133, 22.516], [5.34, 5.83, 13.991], [5.337, 4.087, 13.399], [8.862, 7.946, 19.481], [9.137, 2.133, 12.475], [4.144, 7.231, 13.627], [9.596, 9.437, 14.435], [1.302, 6.118, 17.516], [6.084, 0.94, 15.593], [0.23, 4.95, 15.181], [8.934, 8.087, 17.687], [9.977, 0.232, 15.722], [0.203, 1.323, 18.708], [8.77, 8.014, 15.096], [7.439, 10.664, 20.315], [9.078, 1.174, 20.756], [5.264, 9.791, 15.445], [0.009, 4.415, 16.83], [8.736, 1.548, 15.914], [7.46, 0.704, 11.088], [0.702, 9.145, 13.869], [7.583, 1.184, 18.85], [6.753, 6.22, 14.948], [6.444, 7.299, 17.278], [1.721, 3.609, 16.952], [8.085, 7.068, 16.491], [7.406, 2.114, 14.886]]}, "run_times": ["melt and quench of 2 cells with the learned potential PET-MAD, 64 runs (170 atoms): 2,884 to 5,459 s each on 4 vCPUs (AMD EPYC).", "r²SCAN relaxation, 127 runs (170 atoms): 126 to 1,342 s each on 16 vCPUs (AMD EPYC, Intel Xeon).", "HSE06 single point, 4 runs (170 atoms): 478 to 1,537 s each on 16 vCPUs (AMD EPYC, Intel Xeon)."]}